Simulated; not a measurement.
{"formula": "La3BiNSe", "space_group": "P2_1/m", "property": "electric field gradients and quadrupole couplings", "method": {"name": "r²SCAN+rVV10", "program": "dft", "known_error": "In our tests on 74 crystals, 83 quadrupole couplings of various elements lay typically 10% from the measured ones, and within 25% four times in five, though small ones can be far off."}, "notes": ["The gradients are for atoms at rest. Vzz is the tensor's principal value of largest size. A coupling is the size of eQVzz/h, for the isotope's tabulated quadrupole moment Q (Stone, IAEA, INDC(NDS)-0833, 2021, and for Bi arXiv:2503.19488). A site's number counts its element's sites in the structure's order. The gradients are calculated with harder PAW data than usual, which can change the gradients at elements other than Bi by about a tenth.", "Spin–orbit coupling is left out, which can move the gradients at and beside Bi. In our tests it moved some heavy elements' by next to nothing, and Bi's in Bi₂Se₃ by over half."], "caution": "Some of these results are doubtful; see the notes after them.", "values": {"sites": {"La1": {"Vzz_1e21_V_per_m2": 13.5, "asymmetry": 0.02, "isotope": "139La", "quadrupole_coupling_size_MHz": 67.3, "highest_NQR_line_MHz": 14.4}, "La2": {"Vzz_1e21_V_per_m2": -13.3, "asymmetry": 0.68, "isotope": "139La", "quadrupole_coupling_size_MHz": 66.3, "highest_NQR_line_MHz": 13.5}, "La3": {"Vzz_1e21_V_per_m2": -14.7, "asymmetry": 0.15, "isotope": "139La", "quadrupole_coupling_size_MHz": 73.1, "highest_NQR_line_MHz": 15.6}, "Bi": {"Vzz_1e21_V_per_m2": 24.9, "asymmetry": 0.13, "Vzz_axis": "at 88° to its shortest bond (to La)", "isotope": "209Bi", "quadrupole_coupling_size_MHz": 254, "highest_NQR_line_MHz": 42.3}, "N": {"Vzz_1e21_V_per_m2": -1.17, "asymmetry": 0.1, "isotope": "14N", "quadrupole_coupling_size_MHz": 0.576, "highest_NQR_line_MHz": 0.446}, "Se": {"Vzz_1e21_V_per_m2": -1.01, "asymmetry": 0.77}}}, "structure": {"cell": {"a": 9.17, "b": 4.342, "c": 9.555, "beta": 101.76}, "sites": [["La", "2e", 0.0778, 0.25, 0.3277], ["La", "2e", 0.3382, 0.25, 0.9812], ["La", "2e", 0.6032, 0.25, 0.3406], ["Bi", "2e", 0.6788, 0.25, 0.7189], ["N", "2e", 0.5875, 0.25, 0.1036], ["Se", "2e", 0.1519, 0.25, 0.6494]], "relaxed_in": "r²SCAN+rVV10", "starting_structure": "a calculated one from the Alexandria database"}, "ground_state": {"method": "r²SCAN+rVV10", "program": "dft", "energy_above_hull_meV_per_atom": 117, "magnetic_order": "none"}, "notes_on_the_results": {"notes": ["By Löwdin's projections, Bi's p orbital along the axis of Vzz holds 1.31 electrons, and the two across it 1.29 each on average. These counts move charge from anions to cations, so they compare only between sites with like neighbours, and to about 0.03 electron. In our tests an imbalance of under 0.2 electron followed the gradient poorly.", "At La1, La2, La3, N and Se, a coarser mesh of k-points may change the gradient by up to a quarter, or by 0.04 × 10²¹ V/m² where it is small."]}, "run_times": {"this_property": ["r²SCAN+rVV10 single point with electric field gradients, 2 runs (12 atoms, 800 eV cutoff): 60 s (252 k-points) and 2.1 min (528 k-points) on 16 vCPUs (Intel Xeon).", "r²SCAN+rVV10 single point (12 atoms, 252 k-points): 15 s on 16 vCPUs (AMD EPYC).", "Together these used 54 vCPU-minutes."]}}